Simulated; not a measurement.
{"formula": "Cs2TlSb2Cl9", "space_group": "P-3m1", "property": "Mössbauer parameters", "of": {"nucleus": "121Sb"}, "method": {"name": "r²SCAN+rVV10", "program": "dft", "known_error": "In our tests its isomer shifts missed 16 measured ones by 0.5 mm/s on average, and its quadrupole couplings missed 83 measured ones of various elements, three of them Sb's, by 10% in the median."}, "notes": ["The parameters are for atoms at rest. Velocities are for the γ ray of 37.13 keV. The coupling is eQVzz, for the ground level's tabulated quadrupole moment Q of −543 mb (Stone, IAEA, INDC(NDS)-0833, 2021).", "The isomer shift is against InSb, from the density at the nucleus by a straight line that is fitted to the measured shifts of 16 sites. In our tests that line put InSb itself at +0.47 mm/s, and not at zero. How well it ranks similar crystals hasn't been tested.", "Spin–orbit coupling is left out, which can move the gradients at and beside Tl and Sb. In our tests it moved some heavy elements' by next to nothing, and Bi's in Bi₂Se₃ by over half.", "The remaining notes are on the crystal's structure and ground state.", "Without spin–orbit coupling, the gap in r²SCAN+rVV10 of a halide of Tl or Pb is typically about 10% too narrow.", "With spin–orbit coupling a gap in r²SCAN+rVV10 is usually too narrow, so it needn't be nearer the real one than the gap without."], "values": {"sites": {"Sb": {"isomer_shift_mm_per_s": -9.61, "quadrupole_coupling_mm_per_s": 1.96, "Vzz_1e21_V_per_m2": -4.47, "asymmetry": 0, "Vzz_axis": "along c"}}}, "structure": {"cell": {"a": 7.386, "c": 9.246}, "sites": [["Cs", "2d", "1/3", "2/3", 0.3327], ["Tl", "1a", 0, 0, 0], ["Sb", "2d", "1/3", "2/3", 0.8094], ["Cl", "3e", 0.5, 0, 0], ["Cl", "6i", 0.1675, 0.8325, 0.6639]], "relaxed_in": "r²SCAN+rVV10", "starting_structure": "a calculated one, made by putting other elements into a structure from the Materials Project or the Crystallography Open Database and relaxing it with the learned potential PET-OMat"}, "ground_state": {"method": "r²SCAN+rVV10", "program": "dft", "energy_above_hull_meV_per_atom": 18, "magnetic_order": "none"}, "notes_on_the_results": {"notes": ["By Löwdin's projections, Sb's valence shell holds 1.92 s and 1.99 p electrons, of which the p orbital along the axis of Vzz holds 0.69 electrons, and the two across it 0.65 each on average. These counts move charge from anions to cations, so they compare only between sites with like neighbours, and to about 0.03 electron. In our tests an imbalance of under 0.2 electron followed the gradient poorly. In a few test crystals an s electron was worth about −19 mm/s of shift, and a p electron +1."]}, "run_times": {"this_property": ["r²SCAN+rVV10 single point with electric field gradients (14 atoms, 100 k-points): 27 s on 4 vCPUs (Intel Xeon).", "r²SCAN+rVV10 single point (14 atoms, 100 k-points): 48 s on 4 vCPUs (Intel Xeon).", "Together these used 5.0 vCPU-minutes."]}}